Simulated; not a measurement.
{"formula": "TbTmS4", "space_group": "Cm", "property": "relaxed structure and formation energy", "method": {"name": "r²SCAN", "program": "our DFT code", "known_error": "On compounds of trivalent lanthanides with 4f in the core in our tests, it missed measured volumes by 1.5% and five formation enthalpies by 0.1 eV per atom on average. Its competing phases and elements may have used any of our builds. Put on one zero, their energies agreed within 0.13 meV per atom in nine of ten, but about one magnetic run in fifty ended in another state."}, "notes": ["A learned potential took the relaxation's first steps, and DFT finished it. No distortion of lower symmetry was looked for, except any that an order of spins or orbitals brings, so the crystal may be unstable against one.", "The hull is built from a list of measured and predicted phases of these elements, in the same method. Most of those were relaxed by a learned potential and then loosely by DFT, which in a few left the potential's cell as it was.", "A label such as S1 counts that element's sites, in the structure's order.", "Our list of phases has no other structure of this formula, so none was compared.", "Tb and Tm are calculated as trivalent, with their 4f electrons held in the core, so those moments and levels are left out. Their PAW files are pslibrary's, regenerated with an added f projector that was set by agreement with VASP.", "Holding 4f in the core leaves false steps in formation energy from one lanthanide to the next. The energy above the hull mostly cancels these steps. A frozen 4f shell overstates the lanthanides' contraction. In our r²SCAN tests against measured cells, insulators' volumes were typically 2% too large with Pr or Nd and 1 to 2% too small with Dy to Tm, against 0.5% too large with Y, La or Lu. Tm's empty 4f level may really lie below the conduction band, and narrow the gap.", "The gap in r²SCAN is usually too narrow, unless a real 4f level lies inside it."], "values": {"formation_energy_eV_per_atom": -2.003, "energy_above_hull_meV_per_atom": 8, "band_gap_eV": 2.18, "gap_is_direct": false, "least_direct_gap_eV": 2.42, "density_g_per_cm3": 5.6, "volume_Å3_per_atom": 22.54, "magnetic_order_without_4f_moments": "none", "dimensions_of_bonding": 3, "is_polar": true, "nearest_neighbours_Å": {"S–S": 2.07, "Tm–S": 2.69, "Tb–S": 2.74}, "neighbours": {"Tb": "7 S at 2.74 to 2.90 Å", "Tm": "7 S at 2.69 to 2.84 Å", "S1": "1 Tb at 2.74 Å and 3 Tm (2 at 2.75 and 1 at 2.76 Å)", "S2": "1 Tm at 2.69 Å and 3 Tb at 2.76 Å", "S3": "1 S at 2.07 Å, 1 Tm at 2.84 Å and 2 Tb at 2.85 Å", "S4": "1 S at 2.07 Å, 2 Tm at 2.80 Å and 1 Tb at 2.90 Å"}, "lowest_mixture_of_other_formulas": [{"formula": "TbTm3S6", "space_group": "P2_1/m", "share_of_atoms": 0.556, "formation_energy_eV_per_atom": -2.41, "structure_is_by_analogy": true}, {"formula": "TbS2", "space_group": "P2_1/c", "share_of_atoms": 0.333, "formation_energy_eV_per_atom": -2.016, "structure_is_from": "the Materials Project"}, {"formula": "S", "share_of_atoms": 0.111}], "energy_above_that_mixture_meV_per_atom": 8}, "structure": {"cell": {"a": 8.799, "b": 4.243, "c": 7.279, "beta": 95.54}, "sites": [["Tb", "2a", 0, 0, 0], ["Tm", "2a", 0.3555, 0, 0.4425], ["S", "2a", 0.0414, 0, 0.3781], ["S", "2a", 0.3135, 0, 0.0715], ["S", "2a", 0.5691, 0, 0.7611], ["S", "2a", 0.7851, 0, 0.6713]], "relaxed_in": "r²SCAN", "before_relaxation": {"source": "a calculated one from the Open Quantum Materials Database", "space_group": "Cm", "cell": {"a": 8.79, "b": 4.304, "c": 7.214, "beta": 95.47}, "sites": [["Tb", "2a", 0, 0, 0], ["Tm", "2a", 0.3535, 0, 0.4427], ["S", "2a", 0.0392, 0, 0.3811], ["S", "2a", 0.3137, 0, 0.0681], ["S", "2a", 0.5685, 0, 0.7644], ["S", "2a", 0.7837, 0, 0.6677]]}}, "notes_on_the_results": {"notes": ["Through its 7 S, Tb shares edges with 2 Tb and 5 Tm, and corners with 4 Tb. Through its 7 S, Tm shares edges with 5 Tb and 2 Tm, and corners with 4 Tm.", "The formation energy is relative to hcp Tb (taken without spin, though weak 5d moments would lower that metal by about 20 meV per atom in r²SCAN with 4f frozen), hcp Tm (taken without spin, though weak 5d moments would lower that metal by about 25 meV per atom in r²SCAN with 4f frozen) and orthorhombic S₈.", "No moments survive from a start with parallel spins.", "The band gap is indirect, from a point near k = (0.89, 0.06, 0.24) to the zone-boundary point k = (0, 0, 0.5). The least direct gap lies at a point near k = (0.9, 0.04, 0.21). Here k is in the reciprocal axes of the conventional cell."]}, "run_times": {"relaxation_and_ground_state": ["The learned potential PET-OMat, first guess at the structure, which DFT may not use (6 atoms): 8 s on 4 vCPUs (AMD EPYC).", "Our DFT code, r²SCAN single point, 2 runs (6 atoms): 8 s (72 k-points, spin-polarised) and 11 s (300 k-points) on 4 vCPUs (Intel Xeon).", "Our DFT code, r²SCAN relaxation (6 atoms, 72 k-points, 7 steps): 13 s on 4 vCPUs (Intel Xeon).", "Our DFT code, r²SCAN single point with band energies, 4 runs (6 atoms, 72 k-points): from 9 s (bands at 15 k-points) to 13 s (bands at 143 k-points) on 4 vCPUs (Intel Xeon), summing to 43 s.", "Together these used 5.5 vCPU-minutes."]}}